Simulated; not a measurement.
{"step": "CH3NH2* → CH2NH2* + H*", "face": "CoAl(110)", "about": "Part of a network of reactions for the thermal atomic layer deposition of CoAl on itself. The slab was cut from the crystal at rev-vdW-DF2's lattice (a = 2.839 Å), and is 6.2 Å thick, with its lowest 50% of atoms held and Al and Co outermost. It's the face that NiAl and RhAl have lowest in rev-vdW-DF2, and its surface energy is 5% above that of CoAl's own lowest, (210), at the middle of the film's range of chemical potentials. In rev-vdW-DF2's tests of this slab with Cl, CO and an adatom, a finer k-mesh than the energies' moved an energy of adsorption by up to 0.02 eV (0.8%), a wider cell (where the site was the same) by 0.006 eV (0.3%), and more held layers by 0.04 eV (1.9%), where the percentages are of those energies' mean size. The clean slab has no moment in rev-vdW-DF2, but r²SCAN+rVV10 has a magnetic state that is 41 meV an atom lower, which isn't used.", "method": "Plane-wave PAW DFT in our DFT code. rev-vdW-DF2 made the structures and vibrations, from starts that learned potentials proposed, and r²SCAN+rVV10, optB88-vdW and RPBE are single points on those structures. optB88-vdW is close kin to rev-vdW-DF2, so their agreement shows little, and RPBE has no dispersion, so it binds large fragments too weakly. A star marks what is adsorbed. Each fragment is alone in its cell on a clean face, where a film that grows is crowded and rough. Energies are electronic, with no zero-point energy unless they say so. The slab is Al32Co32, with its lowest 32 atoms held, in a cell of 0.91 nm² by 22.5 Å, with a dipole correction. Its k-mesh is 2×2 shifted for structures and 3×3 shifted for energies, which are extrapolated from a Gaussian smearing of 0.2 eV. Each energy had a search for lower electronic states. rev-vdW-DF2's also tested for a magnet, and the other methods have spin only where it found one. Wavenumbers are with the slab held still, so by the reduced mass the stretch of a bond to one of its atoms is too low, by up to about half where that atom is much the lighter. Reactants and products are each at their lowest found, and apart, from runs that aren't among those timed here. Free molecules and solids were relaxed in rev-vdW-DF2 too, in cells and meshes of their own, and each method has one cutoff for them and the slab. Atoms count as bonded within 1.22 times the sum of their covalent radii plus 0.1 Å, and hollows of different stacking aren't told apart.", "search": "The learned potential PET-MAD began 18 scans and 40 guesses with the bonds half made, and refined the lowest, which it also tried at 24 other places. Another learned potential climbed from 32 copies of the lowest tops. DFT tried 2 of the lowest paths, and a lower one may exist. Moves between sites and conformers are taken to be faster than the step. One calculator jumped between all these structures, which is the likely cause of any warning on its trajectory's energy.", "known_errors": ["Against 15 barriers of small molecules on Ru, Rh, Ir and NiAl, derived from measurements (three are those of functionals that match molecular beams, one of them RPBE), the mean absolute error was 0.41 eV (46% of the mean size) in rev-vdW-DF2, 0.50 (55%) in r²SCAN+rVV10, 0.35 (39%) in optB88-vdW and 0.16 (18%) in RPBE. On average rev-vdW-DF2 put the 7 from the gas 0.56 eV (77%) too low, the 5 splittings on the surface 0.29 eV (31%) too low and the 3 recombinations 0.28 eV (22%) too high. In rev-vdW-DF2, 29 differences between them of over 0.2 eV (0.87 on average) were 58% off, and 86% had the right sign. So rev-vdW-DF2 missed our pass mark (0.2 eV and 25%, with differences under 50% off and 85% right in sign). RPBE met it. Trends between faces are barely tested. No measured case had a halogen, a precursor or a large ligand, or was on Mo or a silicide.", "A random 162 steps were searched again on PET-MAD alone, about three times as hard and from another seed. In rev-vdW-DF2 its top was over 0.1 eV lower (about 14% of a typical barrier) in 24, and that much higher in 11. Only 10 of the lower ones were converged saddles that lead to the products, and those were at most 0.5 eV lower.", "As a test of the program alone, VASP made r²SCAN+rVV10 single points on the same structures for 1099 steps of smaller fragments without spin. Its barriers differed from our DFT code's by a mean 0.004 eV (0.6% of their mean size), and by at most 0.03."], "outcome": "The top is a saddle that was converged on DFT's forces, with a negative curvature along its mode. DFT relaxations from its two sides gave the structures before and after it. Those could stop at 0.05 eV/Å, so either may be a shelf and no true minimum.", "top_above_the_reactants_eV": {"rev-vdW-DF2": 0.78, "r²SCAN+rVV10": 0.73, "optB88-vdW": 0.89, "RPBE": 1.0, "range": "0.27 eV, 32% of their mean size (0.16 eV without RPBE)"}, "top_above_the_free_molecule_eV": {"rev-vdW-DF2": -0.33, "r²SCAN+rVV10": -0.56, "optB88-vdW": -0.21, "RPBE": 0.51, "range": "1.07 eV, 266% of their mean size (0.35 eV without RPBE)", "signs": "differ, but only by RPBE's"}, "reaction_energy_eV": {"rev-vdW-DF2": -0.2, "r²SCAN+rVV10": -0.27, "optB88-vdW": -0.07, "RPBE": 0.1, "range": "0.37 eV, 231% of their mean size (0.20 eV without RPBE)", "signs": "differ, but only by RPBE's"}, "rates": {"about": "By transition-state theory, at kT/h over the highest in free energy of the top and the two sides, with no tunnelling, diffusion or count of equivalent paths. Where two fragments meet, a constant is per site, and is to be multiplied by both coverages. The adsorbate's atoms vibrate harmonically on a rigid slab, with imaginary modes and those under 50 cm⁻¹ raised to that, which understates the entropy of what is loosely bound.", "°C": [200, 300, 400], "forward": {"rev-vdW-DF2_zero_point_change_to_the_top_eV": -0.17, "rev-vdW-DF2_prefactor_over_the_top_at_300_°C_per_s": "2.1e+12", "log10_rate_constant_per_s": {"rev-vdW-DF2": [5.8, 6.9, 7.8], "r²SCAN+rVV10": [6.2, 7.3, 8.1], "optB88-vdW": [4.6, 6.0, 7.0], "RPBE": [3.4, 5.0, 6.2], "range": [2.8, 2.3, 1.9], "range_without_RPBE": [1.6, 1.3, 1.1]}}, "backward": {"rev-vdW-DF2_zero_point_change_to_the_top_eV": 0.05, "rev-vdW-DF2_prefactor_over_the_top_at_300_°C_per_s": "2.4e+13", "log10_rate_constant_per_s": {"rev-vdW-DF2": [2.3, 4.3, 5.7], "r²SCAN+rVV10": [2.1, 4.1, 5.6], "optB88-vdW": [2.5, 4.5, 5.8], "RPBE": [3.2, 5.1, 6.3], "range": [1.1, 1.0, 0.7], "range_without_RPBE": [0.4, 0.4, 0.2]}}, "from_the_gas": {"about": "Of an ideal gas that is trapped at every collision, and then either leaves or takes this step, on 15 sites a nm².", "collisions_per_site_and_s_at_10_Pa": [14000.0, 13000.0, 12000.0], "log10_chance_per_collision": {"rev-vdW-DF2": [-0.4, -0.9, -1.3], "r²SCAN+rVV10": [0.0, 0.0, -0.1], "optB88-vdW": [-1.6, -2.0, -2.2], "RPBE": [-9.2, -8.2, -7.6], "range": [9.2, 8.2, 7.5], "range_without_RPBE": [1.6, 2.0, 2.1]}}}, "in_rev-vdW-DF2": {"apart": {"CH3NH2*": "N to 1 Co", "CH2NH2*": "C to 1 Al and 2 Co; H to 1 Co; N to 1 Al", "H*": "H to 2 Co"}, "along_the_path": {"before": {"eV_against_the_top_on_the_structures_mesh": -0.8, "parting_C1–H2_Å": 1.1, "bonded": "N to 1 Co"}, "top": {"eV_against_the_top_on_the_structures_mesh": 0.0, "parting_C1–H2_Å": 1.51, "bonded": "C to 1 Co; H to 1 Co; N to 1 Co"}, "after": {"eV_against_the_top_on_the_structures_mesh": -0.9, "parting_C1–H2_Å": 2.54, "bonded": "C to 1 Co; H to 2 Co; N to 1 Co"}}, "at_the_top": {"bonds_to_the_slab_Å": {"C1–Co(s)": [2.15], "H2–Co(s)": [1.5], "N5–Co(s)": [2.03]}, "own_bonds_Å": {"C1–H3": 1.1, "C1–H4": 1.1, "C1–N5": 1.49, "N5–H6": 1.03, "N5–H7": 1.03}, "bader_charge_e": -0.17, "bader_charges_e": {"C1": 0.12, "H2": -0.1, "H3": 0.03, "H4": 0.02, "N5": -0.98, "H6": 0.37, "H7": 0.36}, "work_function_eV": {"clean": 5.0, "with_it": 3.95}, "d_band_centre_of_the_bonded_atoms_when_clean_eV": -0.72, "largest_move_of_a_slab_atom_Å": 0.21, "wavenumbers_cm-1": "849i 110 137 190 259 360 494 544 753 928 1020 1037 1217 1273 1422 1562 2005 2911 2990 3314 3380", "structure_Å": "C1 0.00 0.00 2.02; H2 -0.12 1.32 1.29; H3 0.98 -0.45 2.24; H4 -0.24 0.65 2.88; N5 -1.03 -1.08 1.92; H6 -0.73 -1.91 2.45; H7 -1.92 -0.77 2.34; Co(s) 0.25 0.65 -0.01; Co(s) -1.30 -1.54 -0.04"}}, "notes": ["No barrier was sought between the gas and its adsorbed state."], "run_times": ["a search for a fragment's poses with the learned potential PET-MAD (71 atoms): 150 s on 16 vCPUs (AMD EPYC).", "a search for a step's saddles with the learned potential PET-MAD (71 atoms): 1,407 s on 16 vCPUs (AMD EPYC).", "rev-vdW-DF2 search for a saddle and its ends in our DFT code, with the learned potential PET-MAD choosing the steps (71 atoms): 400 s on 16 vCPUs (AMD EPYC).", "rev-vdW-DF2 relaxation of a slab in our DFT code (64 atoms): 17 s on 16 vCPUs (AMD EPYC).", "rev-vdW-DF2 single point on a slab in our DFT code, with a search for lower electronic states, 3 runs (64 to 71 atoms): 11 to 378 s each on 16 vCPUs (AMD EPYC).", "r²SCAN+rVV10 single point on a slab in our DFT code, with a search for lower electronic states, 2 runs (64 to 71 atoms): 62 to 139 s each on 16 vCPUs (AMD EPYC).", "optB88-vdW single point on a slab in our DFT code, with a search for lower electronic states, 2 runs (64 to 71 atoms): 23 to 46 s each on 16 vCPUs (AMD EPYC).", "RPBE single point on a slab in our DFT code, with a search for lower electronic states, 2 runs (64 to 71 atoms): 15 to 32 s each on 16 vCPUs (AMD EPYC).", "searches for saddles and their ends with a learned potential, and not DFT (71 atoms): 31 s on one shared H100.", "rev-vdW-DF2 force constants of an adsorbate by finite differences in our DFT code, 2 runs (71 atoms): 182 to 305 s each on 16 vCPUs (AMD EPYC)."]}